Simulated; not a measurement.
{"formula": "Rb4PuO5", "space_group": "I4/m", "property": "Bader charges", "method": {"name": "r²SCAN+U (U = 1 eV on Pu), with Bader's analysis of the density", "program": "our DFT code", "known_error": "In our tests on over 100 crystals, our DFT code's and VASP's mean charges of an element differed by 0.01 e in the median, and by about 0.3 e at most, in perchlorates, where our DFT code's match a calculation with all the electrons."}, "notes": ["Sites are numbered by element in the order of the structure's list, and are given only where an element's atoms differ by 0.05 e or more.", "A Bader charge is not an oxidation state: in a salt it's usually smaller, and in an alloy it also counts how the atoms share the space.", "Our own script averages the atoms' charges, and gives any maximum of the density on a bond between two like atoms of a non-metal or metalloid to those atoms.", "The values leave out spin–orbit coupling.", "The remaining notes are on the crystal's structure and ground state.", "With spin–orbit coupling a gap in r²SCAN+U is usually too narrow, so it needn't be nearer the real one than the gap without.", "r²SCAN+U can choose the wrong magnetic order, or give one to a crystal that really has none."], "caution": "The crystal's structure or ground state is in some doubt; see the notes after the results.", "structure": {"cell": {"a": 10.256, "c": 4.442}, "sites": [["Rb", "8h", 0.2461, 0.4012, 0], ["Pu", "2a", 0, 0, 0], ["O", "2b", 0, 0, 0.5], ["O", "8h", 0.0762, 0.1818, 0]], "relaxed_in": "r²SCAN+U (U = 1 eV on Pu)", "starting_structure": "a guess, made by putting other elements into another crystal's structure, and relaxing or resizing it with learned potentials"}, "values": {"mean_charges_e": {"Rb": 0.84, "Pu": 2.6, "O": -1.19}, "charges_of_unlike_sites_e": {"O1": -1.25, "O2": -1.17}, "mean_basin_volumes_Å3": {"Rb": 27.1, "Pu": 13.7, "O": 17.3}}, "ground_state": {"method": "r²SCAN+U", "program": "our DFT code", "energy_above_hull_meV_per_atom": 6, "magnetic_order": "antiferromagnetic"}, "notes_on_the_results": {"notes": ["The basins leave out 11% of the cell, where the density is under 0.001 electrons per bohr³.", "The remaining notes are on the crystal's structure and ground state.", "The ground state's moments on plutonium are the spins alone, without the orbital moments that spin–orbit coupling brings. The real moments on plutonium, and their order, may be quite different, or they may vanish.", "An order of the f orbitals shifts atoms by up to 0.01 Å, which is averaged out in the structure that is given."]}, "run_times": {"this_property": ["Our DFT code, r²SCAN+U single point with Bader charges (20 atoms, 96 k-points, spin-polarised): 59 s on 16 vCPUs (Intel Xeon)."]}}